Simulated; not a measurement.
{"material": "GaN with Gd on 8.33% of the cation sites, stress-free", "series": ["GaN with 4 X on cation sites, in a cell of 48 formula units, stress-free: the element X changes", "Wurtzites with 4 Gd on cation sites, in a cell of 48 formula units, stress-free: the host changes", "GaN with n Gd on cation sites, in a cell of 48 formula units, stress-free: the number n changes"], "method": "Plane-wave PAW DFT in our DFT code, with static nuclei, in a neutral periodic cell of 48 formula units, Ga44Gd4N48. Structures were searched with the learned potential PET-MAD, which also proposed the steps, and relaxed on r²SCAN+rVV10's forces at the k-point (¼, ¼, ¼). Values in r²SCAN, PBEsol and LDA are each relaxed again in that functional, on its own lattice, and HSE06's are single points on the r²SCAN+rVV10 structures. Energies, gaps and charges are taken on four k-points that include Γ, after a search for lower electronic states, which also tries spin in the main method, and in the others if the gap is narrow. A gap is between the last filled and the first empty level there, a defect's included. The smooth cutoff is centred at 570 eV, or 510 eV in HSE06. The cell's size and c/a are free, and it keeps its hexagonal or cubic shape. The cations are in one fixed quasi-random arrangement. The 4f shell of Gd is held in the core. Coordinations are Hoppe's effective ones, with their weighted bond lengths. The layered structure is the wurtzite's own cell, relaxed with each column's mean buckling held at zero, so it needn't be a minimum. Rock salt and zinc blende have a quasi-random arrangement of their own. Two cells' levels are lined up by the mean electrostatic potential at their N atoms. There is no vibrational, surface or interface energy.", "known_errors": ["The checks against measurements give mean differences, for r²SCAN+rVV10 unless another method is named. Our marks were set beforehand. A value's is in brackets, and changes between compositions or stresses have to be within 50% of their size, with 80% going the right way.", "The lattice constant a, against AlScN and GaScN films: 0.8% off on 13 values (mark 1%); the changes are 31% off; 9 of 9 go the right way. This met our marks.", "The ratio c/a, against AlScN, AlBN, GaScN and ZnMgO films: 0.9% off on 20 values (mark 1.5%); the changes are 33% off; 12 of 12 go the right way. This met our marks.", "The HSE06 gap, against AlScN, AlBN, AlYN and ZnMgO films: 12% off on 13 values (mark 10%); the changes are 39% off; 7 of 8 go the right way. This missed our marks.", "The dopant's share past which rock salt is lower than wurtzite, against where it first appears in films: 33% off on 4 values (mark 25%). This missed our marks. It's 49% against 35 to 40% in AlScN, 37% against 58% in ZnMgO, and 19% against 30% in AlCrN.", "Other dopants weren't checked, nor the effects of vacancies or strain.", "VASP's r²SCAN+rVV10 differs by 1% on 7 energies (of 339 meV per formula unit on average).", "In undoped crystals, on 33 energies (of 350 meV per formula unit on average), the differences from the RPA are 3% for r²SCAN+rVV10, 5% for r²SCAN, 9% for PBEsol, 6% for LDA and 4% for HSE06.", "A doped cell's stress-free phases are searched twice, the second time harder. So a lower form may remain.", "Another quasi-random arrangement of the dopants changed 36 energies between phases by 5% on average, and 27 meV per formula unit at most."], "doubts": ["Some of these results are doubtful; see the notes after them."], "energy_over_the_wurtzite_phase_meV_per_formula_unit": {"layered hexagonal (held flat)": {"r²SCAN+rVV10": 422.9, "r²SCAN": 428.6, "PBEsol": 397.5, "LDA": 413.0, "HSE06": 424.7, "methods_agree_on_the_sign": "yes"}, "rock salt": {"r²SCAN+rVV10": 765.9, "PBEsol": 723.7, "LDA": 739.1, "HSE06": 831.6, "methods_agree_on_the_sign": "yes among these, but there is no value in r²SCAN"}, "zinc blende": {"r²SCAN+rVV10": 23.8, "r²SCAN": 24.1, "PBEsol": 21.0, "LDA": 20.1, "HSE06": 29.6, "methods_agree_on_the_sign": "yes"}}, "lowest_of_these": {"r²SCAN+rVV10": "wurtzite", "r²SCAN": "wurtzite", "PBEsol": "wurtzite", "LDA": "wurtzite", "HSE06": "wurtzite"}, "changes": {"from": "GaN, stress-free", "the layered hexagonal (held flat) phase's energy over the wurtzite phase's, in meV per formula unit": {"r²SCAN+rVV10": -67.3, "r²SCAN": -66.8, "PBEsol": -70.6, "LDA": -74.0, "HSE06": -65.0, "methods_agree_on_the_sign": "yes"}, "the rock salt phase's energy over the wurtzite phase's, in meV per formula unit": {"r²SCAN+rVV10": -125.4, "PBEsol": -136.8, "LDA": -141.5, "HSE06": -123.5, "methods_agree_on_the_sign": "yes among these, but there is no value in r²SCAN"}, "the zinc blende phase's energy over the wurtzite phase's, in meV per formula unit": {"r²SCAN+rVV10": 10.1, "r²SCAN": 10.1, "PBEsol": 9.4, "LDA": 9.3, "HSE06": 10.7, "methods_agree_on_the_sign": "yes"}, "the wurtzite phase's gap, in eV": {"r²SCAN+rVV10": -0.08, "r²SCAN": -0.07, "PBEsol": -0.06, "LDA": -0.09, "HSE06": -0.08, "methods_agree_on_the_sign": "yes"}, "the wurtzite phase's last filled and first empty levels, in eV": {"HSE06": [-0.22, -0.3]}}, "phases": {"wurtzite": {"search": "PET-MAD relaxed 51 starts, of which 51 kept this phase, and r²SCAN+rVV10 refined 2.", "r²SCAN+rVV10": {"a_A": 3.235, "c_A": 5.22, "c_over_a": 1.614, "mean_u": 0.3792, "least_and_most_buckling_of_a_column_A": [0.48, 0.69], "volume_per_cation_site_A3": 23.65, "by_element": {"Ga": {"coordination": 4.0, "bond_A": 1.953, "bader_charge_e": 1.65}, "Gd": {"coordination": 4.0, "bond_A": 2.229, "bader_charge_e": 1.91}, "N": {"coordination": 3.8, "bond_A": 1.961, "bader_charge_e": -1.67}}}, "r²SCAN": {"a_A": 3.242, "c_A": 5.232}, "PBEsol": {"a_A": 3.239, "c_A": 5.228}, "LDA": {"a_A": 3.209, "c_A": 5.181}, "gap_eV": {"r²SCAN+rVV10": 2.29, "r²SCAN": 2.29, "PBEsol": 1.83, "LDA": 2.04, "HSE06": 3.18}}, "layered hexagonal (held flat)": {"r²SCAN+rVV10": {"a_A": 3.367, "c_A": 4.731, "c_over_a": 1.405, "mean_u": 0.5, "least_and_most_buckling_of_a_column_A": [0.0, 0.0], "volume_per_cation_site_A3": 23.22, "by_element": {"Ga": {"coordination": 3.6, "bond_A": 1.953, "bader_charge_e": 1.68}, "Gd": {"coordination": 4.6, "bond_A": 2.253, "bader_charge_e": 1.91}, "N": {"coordination": 3.5, "bond_A": 1.96, "bader_charge_e": -1.7}}}, "r²SCAN": {"a_A": 3.367, "c_A": 4.782}, "PBEsol": {"a_A": 3.374, "c_A": 4.727}, "LDA": {"a_A": 3.345, "c_A": 4.678}, "gap_eV": {"r²SCAN+rVV10": 1.72, "r²SCAN": 1.7, "PBEsol": 1.27, "LDA": 1.52, "HSE06": 2.52}, "last_filled_and_first_empty_levels'_shifts_from_the_wurtzite_phase_eV": {"HSE06": [0.61, -0.06]}}, "rock salt": {"search": "PET-MAD relaxed 51 starts, of which 51 kept this phase, and r²SCAN+rVV10 refined 2.", "r²SCAN+rVV10": {"a_A": 4.298, "volume_per_cation_site_A3": 19.85, "by_element": {"Ga": {"coordination": 5.7, "bond_A": 2.113, "bader_charge_e": 1.72}, "Gd": {"coordination": 5.9, "bond_A": 2.328, "bader_charge_e": 1.95}, "N": {"coordination": 5.6, "bond_A": 2.124, "bader_charge_e": -1.74}}}, "PBEsol": {"a_A": 4.306}, "LDA": {"a_A": 4.266}, "gap_eV": {"r²SCAN+rVV10": 1.1, "PBEsol": 0.65, "LDA": 0.65, "HSE06": 1.81}, "last_filled_and_first_empty_levels'_shifts_from_the_wurtzite_phase_eV": {"HSE06": [0.39, -0.99]}}, "zinc blende": {"search": "PET-MAD relaxed 51 starts, of which 51 kept this phase, and r²SCAN+rVV10 refined 2.", "r²SCAN+rVV10": {"a_A": 4.556, "volume_per_cation_site_A3": 23.65, "by_element": {"Ga": {"coordination": 4.0, "bond_A": 1.953, "bader_charge_e": 1.64}, "Gd": {"coordination": 4.0, "bond_A": 2.226, "bader_charge_e": 1.88}, "N": {"coordination": 3.9, "bond_A": 1.961, "bader_charge_e": -1.66}}}, "r²SCAN": {"a_A": 4.567}, "PBEsol": {"a_A": 4.563}, "LDA": {"a_A": 4.521}, "gap_eV": {"r²SCAN+rVV10": 2.2, "r²SCAN": 2.2, "PBEsol": 1.75, "LDA": 1.97, "HSE06": 3.05}, "last_filled_and_first_empty_levels'_shifts_from_the_wurtzite_phase_eV": {"HSE06": [-0.01, -0.14]}}}, "r²SCAN+rVV10_structure_of_the_wurtzite_phase": {"cell_A": [[9.705, 0.0, 0.0], [0.0, 11.206, 0.0], [0.0, 0.0, 10.44]], "fractional_positions": {"Ga": "0.9989 0.0024 0.0002; 0.1648 0.2506 0.9986; 0.0017 0.1670 0.2508; 0.1571 0.4147 0.2463; 0.9936 0.9996 0.5006; 0.1595 0.2518 0.5005; 0.9996 0.1673 0.7495; 0.1628 0.4185 0.7541; 0.9980 0.5007 0.9999; 0.1641 0.7495 0.0002; 0.0028 0.6674 0.2505; 0.1591 0.9156 0.2456; 0.9926 0.4981 0.5014; 0.1579 0.7541 0.5006; 0.0007 0.6651 0.7498; 0.1618 0.9158 0.7568; 0.3320 0.0003 0.0027; 0.5005 0.2466 0.0057; 0.3291 0.1726 0.2468; 0.5072 0.4071 0.2493; 0.5073 0.2441 0.4950; 0.3303 0.1600 0.7541; 0.3308 0.5020 0.0108; 0.4954 0.7529 0.9942; 0.3283 0.6796 0.2479; 0.5017 0.9208 0.2445; 0.5064 0.7540 0.5071; 0.3271 0.6708 0.7525; 0.5010 0.9171 0.7555; 0.6688 0.0006 0.9994; 0.8340 0.2489 0.0000; 0.6705 0.1635 0.2497; 0.8367 0.4099 0.2510; 0.6754 0.9971 0.4994; 0.8337 0.2485 0.4996; 0.6690 0.1584 0.7485; 0.8394 0.4154 0.7516; 0.6692 0.4958 0.0021; 0.8393 0.7537 0.9967; 0.8393 0.9213 0.2498; 0.6785 0.4987 0.5045; 0.8357 0.7505 0.5059; 0.6723 0.6702 0.7524; 0.8364 0.9175 0.7509", "Gd": "0.3341 0.9995 0.4928; 0.5003 0.4104 0.7500; 0.3293 0.5040 0.4781; 0.6661 0.6698 0.2463", "N": "0.0006 0.0054 0.1864; 0.1637 0.2516 0.1846; 0.9980 0.1635 0.4395; 0.1382 0.4072 0.4296; 0.0004 0.0019 0.6895; 0.1674 0.2506 0.6907; 0.9997 0.1673 0.9370; 0.1660 0.4178 0.9436; 0.9959 0.5020 0.1868; 0.1626 0.7504 0.1860; 0.9975 0.6629 0.4399; 0.1415 0.9106 0.4298; 0.0002 0.4992 0.6897; 0.1623 0.7533 0.6895; 0.0005 0.6654 0.9367; 0.1642 0.9165 0.9445; 0.3295 0.0034 0.1956; 0.5016 0.2427 0.1910; 0.3304 0.1911 0.4303; 0.5262 0.4069 0.4393; 0.3293 0.9940 0.7078; 0.4991 0.2213 0.6793; 0.3325 0.1675 0.9424; 0.4961 0.4160 0.9631; 0.3333 0.5023 0.2054; 0.4796 0.7634 0.1759; 0.3333 0.6993 0.4333; 0.5265 0.9086 0.4289; 0.3148 0.5102 0.6921; 0.4996 0.7503 0.6961; 0.3302 0.6664 0.9407; 0.5009 0.9201 0.9416; 0.6706 0.9996 0.1860; 0.8362 0.2460 0.1882; 0.6725 0.1609 0.4369; 0.8345 0.4129 0.4384; 0.6695 0.9941 0.6885; 0.8321 0.2490 0.6886; 0.6668 0.1671 0.9378; 0.8346 0.4144 0.9386; 0.6714 0.4800 0.1853; 0.8552 0.7625 0.1811; 0.6691 0.6650 0.4601; 0.8353 0.9135 0.4383; 0.6877 0.5086 0.6897; 0.8380 0.7531 0.6934; 0.6677 0.6669 0.9455; 0.8344 0.9192 0.9373"}}, "notes_on_the_results": {"doubts": ["In r²SCAN, the rock salt phase distorted past our own limit of 0.40 Å rms. It ended 0.66 Å rms from that lattice's sites."]}, "run_times": ["one phase's search with PET-MAD, and its r²SCAN+rVV10 relaxations in our DFT code, 3 runs (96 atoms): 164 to 170 s each on 4 vCPUs (AMD EPYC).", "one phase's search with PET-MAD, and its r²SCAN+rVV10 relaxations in our DFT code, 3 runs (96 atoms): 113 to 162 s each on 8 vCPUs (AMD EPYC, Intel Xeon).", "one route's r²SCAN+rVV10 relaxations and elastic bands in our DFT code, with starts and steps from PET-MAD (96 atoms): 1,096 s on 4 vCPUs (AMD EPYC).", "r²SCAN+rVV10 single points in our DFT code, with a search for lower electronic states and Bader charges (96 atoms): 319 s on 16 vCPUs (AMD EPYC).", "the phases, bands and saddle relaxed again in r²SCAN, in our DFT code, with steps from PET-MAD (96 atoms): 898 s on 8 vCPUs (AMD EPYC).", "r²SCAN single points in our DFT code, with a search for lower electronic states (96 atoms): 158 s on 16 vCPUs (AMD EPYC).", "the phases, bands and saddle relaxed again in PBEsol, in our DFT code, with steps from PET-MAD (96 atoms): 358 s on 8 vCPUs (AMD EPYC).", "PBEsol single points in our DFT code, with a search for lower electronic states (96 atoms): 177 s on 16 vCPUs (AMD EPYC).", "the phases, bands and saddle relaxed again in LDA, in our DFT code, with steps from PET-MAD (96 atoms): 305 s on 8 vCPUs (AMD EPYC).", "LDA single points in our DFT code, with a search for lower electronic states (96 atoms): 144 s on 16 vCPUs (AMD EPYC).", "HSE06 single points in our DFT code, with a search for lower electronic states (96 atoms): 89 s on one H200."]}